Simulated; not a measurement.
{"formula": "LaY2Pd", "space_group": "Pnma", "property": "magnetic ground state among collinear orders", "method": {"name": "r²SCAN", "program": "dft", "known_error": "On metals with no moment on V to Ni or in an f shell in our tests, it told rightly whether a magnet has a net moment or is an antiferromagnet in 4 of 7, gave moments to 7 of 18 that have no magnetic order, and made weak magnets' moments several times too large. Its competing phases and elements may have used any of our builds. Put on one zero, their energies agreed within 0.13 meV per atom in nine of ten, but about one magnetic run in fifty ended in another state."}, "notes": ["The moments are spins alone, and a site's is that within a sphere whose radius is about 0.4 of its atom's shortest bond.", "The polarisation is averaged over about 0.1 eV."], "caution": "Some of these results are doubtful; see the notes after them.", "values": {"magnetic_order": "ferromagnetic", "kind_of_order_is_decided_in_this_method": false, "net_moment_μB_per_formula_unit": 0.9, "magnetisation_T": 0.087, "site_moments_μB": {"La": 0.09, "Y": 0.09, "Pd": 0.03}, "spin_polarisation_at_fermi_level_percent": 28, "list_of_orders": [{"order": "parallel spins", "energy_meV_per_magnetic_atom": 0}, {"order": "no moments", "energy_meV_per_magnetic_atom": 21}]}, "structure": {"cell": {"a": 7.18, "b": 10.163, "c": 6.563}, "sites": [["La", "4c", 0.0341, 0.25, 0.137], ["Y", "8d", 0.1718, 0.0642, 0.6749], ["Pd", "4c", 0.3839, 0.25, 0.9275]], "relaxed_in": "r²SCAN", "starting_structure": "a calculated one from the Alexandria database"}, "ground_state": {"method": "r²SCAN", "program": "dft", "energy_above_hull_meV_per_atom": 12}, "notes_on_the_results": {"notes": ["A rougher run with slight opposed spins ended close enough in energy to parallel spins that those may not be the lowest, so the kind of order isn't decided.", "By their coarse meshes of k-points, the list's energies can be several meV off.", "DFT often gives a metal weak moments that the real one lacks, so this one's may not be real.", "This is the lowest state found from eight collinear starts. The list's distances and energies, per La or Y atom, are from rougher runs with fewer k-points, on the structure relaxed from parallel spins. With the two compared states relaxed and with the full k-points, the best other state lies 12.2 meV per La or Y atom higher. Most of the moment lies outside the spheres of the atoms that count as magnetic, so these energies aren't couplings between those atoms' spins. One rougher run, whose opposed spins are slight within the atomic spheres, ended 4.9 meV per La or Y atom above parallel spins, and isn't counted among the other states. So parallel spins may lead by less or not at all."]}}